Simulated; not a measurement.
{"formula": "KMoF4", "space_group": "P-1", "property": "refractive index and optical absorption", "method": {"name": "r²SCAN+U by independent particles, moved to HSE06's gap, without excitons, local fields, phonons or spin–orbit coupling", "program": "dft", "known_error": "We have no test on magnets, and in our tests on 54 other crystals with direct gaps over 1.2 eV, it missed the refractive index measured below the gap by 3% on average."}, "notes": ["In a magnet one shift for all transitions is crude, and those within an ion's own shell, which colour many such crystals, are missing.", "The onsets share the error of HSE06's gap. In our one test on a magnet of a 4d or 5d metal HSE06's gap was about 2 eV wider than the measured one, and in 44 magnetic insulators of 3d metals it missed by 0.7 eV on average.", "The remaining notes are on the crystal's structure and ground state.", "The gap in r²SCAN+U may be too narrow, but a U on Mo or W can also open a gap in a crystal that is really a metal.", "r²SCAN+U can choose the wrong magnetic order, or give one to a crystal that really has none."], "structure": {"cell": {"a": 5.167, "b": 5.759, "c": 7.118, "alpha": 73.95, "beta": 73.97, "gamma": 89.83}, "sites": [["K", "2i", 0.2215, 0.7118, 0.56], ["Mo", "1a", 0, 0, 0], ["Mo", "1e", 0.5, 0.5, 0], ["F", "2i", 0.0031, 0.061, 0.706], ["F", "2i", 0.1923, 0.3459, 0.9238], ["F", "2i", 0.3029, 0.4482, 0.3004], ["F", "2i", 0.3598, 0.8407, 0.907]], "relaxed_in": "r²SCAN+U (U = 2.7 eV on Mo)", "starting_structure": "a calculated one from the Alexandria database"}, "values": {"refractive_index_at_long_wavelengths": 1.54, "electronic_permittivity": 2.36, "refractive_index_at_589_nm": 1.55, "refractive_index_at_589_nm_by_polarisation": {"at 31° from a": 1.54, "at 32° from b": 1.54, "at 8° from c": 1.57}, "birefringence_at_long_wavelengths": 0.039, "birefringence_at_589_nm": 0.039, "abbe_number": 49, "onset_of_direct_absorption_at_1_per_μm_eV": 4.24, "onset_above_band_gap_eV": 0.61, "onset_of_direct_absorption_at_10_per_μm_eV": 7.51, "direct_absorption_at_589_nm_per_μm": 0, "efficiency_of_an_ideal_solar_cell_0.5_μm_thick_by_direct_absorption_percent": 0.1}, "ground_state": {"method": "r²SCAN+U", "program": "dft", "energy_above_hull_meV_per_atom": 15, "magnetic_order": "antiferromagnetic"}, "notes_on_the_results": {"notes": ["Every transition is moved down by 0.15 eV, which makes the least direct gap 3.64 eV, as in HSE06. That is also its band gap, to within 0.02 eV.", "The transition across r²SCAN+U's least direct gap is forbidden or nearly so: its Kane energy 2|p|²/m is under 0.01 eV. No transition at that point up to 3.0 eV higher has a mean Kane energy of 1 eV.", "Direct absorption that is under 1 per μm, but can still matter in a thick piece, begins at the least direct gap of 3.64 eV.", "Some polarisation reaches 1 per μm at 4.02 eV, and at 7.03 eV all of them do, a spread of 3.01 eV. The first polarisation lies at 40° from b and the last at 10° from c, 78° apart.", "Up to 11 eV, the mean ε₂, smoothed by 0.1 eV, has peaks of 0.19 at 5.5 eV, 1.6 at 8.0 eV and 2.9 at 9.5 eV.", "The remaining notes are on the crystal's structure and ground state.", "The crystal lies 15 meV per atom above another structure of this formula, one from our own calculations in space group Cmcm."]}, "run_times": {"this_property": ["HSE06 single point with band energies (24 atoms, 18 k-points, bands at 6 k-points, spin-polarised): 67 s on 16 vCPUs (AMD EPYC).", "PBEsol+U single point (24 atoms, 8 k-points, spin-polarised): 25 s on 4 vCPUs (Intel Xeon).", "HSE06 single point (24 atoms, 18 k-points, spin-polarised): 14 s on 16 vCPUs (AMD EPYC).", "r²SCAN+U single point with independent-particle optics (24 atoms, 120 k-points, 60-point k-mesh for the optics, 202 bands, k·p interpolation between the k-points, spin-polarised): 83 s on 16 vCPUs (Intel Xeon).", "r²SCAN+U single point with independent-particle optics (24 atoms, 120 k-points, 1 k-point for the optics, 65 empty bands, spin-polarised): 57 s on 16 vCPUs (Intel Xeon).", "Together these used 61 vCPU-minutes."]}}